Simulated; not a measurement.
{"formula": "CaAuGa3", "space_group": "I4mm", "property": "Mössbauer parameters", "of": {"nucleus": "197Au"}, "method": {"name": "r²SCAN", "program": "dft", "known_error": "Those of linear gold(I) were 11 to 38% too small, and those of square-planar gold(III) up to 1.9 mm/s off, most of all where the measured one is near zero."}, "notes": ["Spin–orbit coupling is left out, which can move the gradients at and beside Au. In our tests it moved some heavy elements' by next to nothing, and Bi's in Bi₂Se₃ by over half.", "The line was fitted to shifts from −1.47 to +2.45 mm/s, so one outside that range may be further off."], "structure": {"cell": {"a": 4.155, "c": 11.453}, "sites": [["Ca", "2a", 0, 0, 0], ["Au", "2a", 0, 0, 0.3919], ["Ga", "2a", 0, 0, 0.6121], ["Ga", "4b", 0, 0.5, 0.2495]], "relaxed_in": "r²SCAN", "starting_structure": "a guess, made by putting other elements into another crystal's structure, and relaxing or resizing it with learned potentials"}, "values": {"sites": {"Au": {"isomer_shift_mm_per_s": null, "quadrupole_splitting_mm_per_s": -1.87, "Vzz_1e21_V_per_m2": -17.6, "asymmetry": 0, "Vzz_axis": "along c (towards a neighbouring Ga)"}}}, "ground_state": {"method": "r²SCAN", "program": "dft", "energy_above_hull_meV_per_atom": 0, "magnetic_order": "none"}, "notes_on_the_results": {"notes": ["The parameters are for atoms at rest. Velocities are for the γ ray of 77.3 keV. The splitting has the sign of eQVzz, for the ground level's tabulated quadrupole moment Q of +547 mb (Stone, IAEA, INDC(NDS)-0833, 2021).", "At Au the isomer shift comes out as +4.29 mm/s.", "At Au, a coarser mesh of k-points changes the quadrupole splitting by 0.09 mm/s.", "By Löwdin's projections in the DFT code, Au's d orbitals hold 9.57 electrons, and dxy + dx²−y² − (dxz + dyz)/2 − dz² is +0.02, with z along the axis of Vzz. These counts move charge from anions to cations, so they compare only between sites with like neighbours, and to about 0.03 electron. A positive imbalance makes Vzz more positive, but uneven p orbitals, which aren't counted, often outweigh it.", "The isomer shift is against a source in Pt, from the density at the nucleus by a straight line that is fitted to the measured shifts of 12 sites. It misses those by nearly a fifth of their range, so the shift isn't given as a value."]}, "run_times": {"this_property": ["r²SCAN single point with electric field gradients (5 atoms, 4,000 k-points): 96 s on 4 vCPUs (Intel Xeon).", "r²SCAN single point with electric field gradients on a coarser k-mesh as a check (5 atoms, 1,944 k-points): 23 s on 4 vCPUs (Intel Xeon).", "r²SCAN single point (5 atoms, 864 k-points): 19 s on 4 vCPUs (AMD EPYC).", "Together these used 9.2 vCPU-minutes."]}}